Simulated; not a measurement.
{"formula": "Ba6Ga2O", "space_group": "P2_1/c", "property": "surface energy and work function", "of": {"face": "(1 0 -1)", "termination": "Ba, with Ba at 0.21 Å and Ba at 0.87 Å beneath it as cut"}, "method": {"name": "r²SCAN on a slab", "program": "dft", "known_error": "In our r²SCAN tests on four faces of Fe and Ni, work functions were 0.25 to 1.0 eV too low, and Fe's mean surface energy matched measurement; other magnets' are untested."}, "notes": ["The slab was started in the crystal's magnetic order, and no other was tried at the face.", "The surface stress is rough: in our test on one face of a metal, it went from 0.8 to 1.9 N/m with the mesh and the thickness.", "The cut breaks 6.7 Ba–Ga (3.33 to 3.62 Å) and 2.2 Ba–O (2.75 Å) bonds per nm², for the two new faces together.", "The slab is bare and stoichiometric. A learned potential (PET-OMat) chose its cut and starting positions, from which r²SCAN relaxed it. A reconstruction may have been missed, and no other thickness was tried.", "The remaining notes are on the crystal's structure and ground state.", "r²SCAN can give a metal moments that are too large, or that the real one lacks, and can choose the wrong order."], "caution": "Some of these results are doubtful; see the notes after them.", "values": {"surface_energy_J_per_m2": 0.39, "work_function_eV": 2.06, "tensile_surface_stress_averaged_over_directions_N_per_m": 0.8, "outer_atoms_move_out_from_slab_middle_A": {"Ba": -0.04}}, "structure": {"cell": {"a": 7.72, "b": 8.075, "c": 13.543, "beta": 124.61}, "sites": [["Ba", "4e", 0.1327, 0.0209, 0.2356], ["Ba", "4e", 0.2392, 0.7153, 0.0518], ["Ba", "4e", 0.3389, 0.1908, 0.054], ["Ga", "4e", 0.2729, 0.0652, 0.7483], ["O", "2a", 0, 0, 0]], "relaxed_in": "r²SCAN", "starting_structure": "a calculated one from the Alexandria database", "slab": {"atoms": 36, "thickness_A": 15.4, "surface_cell": {"a": 8.07, "b": 11.15, "gamma": 90.0}}}, "ground_state": {"method": "r²SCAN", "program": "dft", "energy_above_hull_meV_per_atom": 17, "magnetic_order": "ferromagnetic", "kind_of_order_is_decided_in_this_method": false}, "notes_on_the_results": {"notes": ["Relaxing moves Ba atoms by up to 1.0 Å, so the values are of a face that has rearranged, and may no longer end as it was cut.", "The atoms of so soft a crystal can stay where the learned potential left them, with forces under the limit, so the outer atoms' moves are unsure.", "The remaining notes are on the crystal's structure and ground state.", "The magnetic order is undecided, since a rougher run with opposed spins, which are slight within the atomic spheres, ended near or below parallel spins and wasn't followed up."]}, "run_times": {"this_property": ["The learned potential PET-OMat, first guess at the structure, which DFT may not use (18 atoms): 10 s on 4 vCPUs (AMD EPYC).", "The learned potential PET-OMat, screening and relaxations of candidate slabs, 3 runs (at most 96 atoms): from 62 s (1 face) to 3.9 min (13 faces) on 16 vCPUs, summing to 6.3 min.", "r²SCAN relaxation in a fixed cell, 3 runs (36 atoms, spin-polarised, cell with vacuum, 6 steps): from 4.8 min (15 k-points) to 5.8 min (20 k-points) on 16 vCPUs (AMD EPYC), summing to 16 min.", "r²SCAN single point, 6 runs (spin-polarised): from 2.8 min (18 atoms, 315 k-points) to 6.4 min (36 atoms, 28 k-points, cell with vacuum) on 16 vCPUs (AMD EPYC), summing to 27 min.", "Together these used 13 vCPU-hours.", "These runs were for 3 cuts of its faces together."]}}